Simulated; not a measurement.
{"formula": "CoSn(PO4)2", "space_group": "P2_1/m", "property": "band gap", "method": {"name": "HSE06, without phonons or spin–orbit coupling, but for the values that name the coupling", "program": "dft", "known_error": "In our tests on 44 magnetic insulators of 3d metals, HSE06 missed the measured gap, mostly an edge of absorption, by 0.7 eV on average, and was usually too wide."}, "notes": ["Whether the gap is direct is judged in the zone of the magnetic cell, which is twice as large as the crystal's primitive cell and folds its bands.", "Excitations within a partly filled d shell can absorb light far below this gap.", "That is with the moments along c, and is only an estimate, since a magnet's band edges may be other states in the two methods.", "The remaining notes are on the crystal's structure and ground state.", "r²SCAN+U can choose the wrong magnetic order, or give one to a crystal that really has none."], "values": {"band_gap_eV": 3.55, "gap_type": "indirect", "least_direct_gap_eV": 3.58, "band_gap_with_spin_orbit_eV": 3.55, "sizes_of_the_largest_moments_within_atomic_spheres_μB": {"Co": 2.61}}, "structure": {"cell": {"a": 4.89, "b": 5.892, "c": 9.903, "beta": 90.52}, "sites": [["Co", "2e", 0.0776, 0.25, 0.2202], ["Sn", "2e", 0.4354, 0.25, 0.7217], ["P", "2e", 0.6127, 0.25, 0.4095], ["P", "2e", 0.872, 0.25, 0.9094], ["O", "2e", 0.1776, 0.25, 0.8771], ["O", "2e", 0.3097, 0.25, 0.3879], ["O", "2e", 0.6851, 0.25, 0.561], ["O", "2e", 0.8334, 0.25, 0.0587], ["O", "4f", 0.28, 0.5494, 0.1655], ["O", "4f", 0.241, 0.5436, 0.6595]], "relaxed_in": "r²SCAN+U (U = 2.3 eV on Co)", "starting_structure": "a calculated one from the Materials Project"}, "ground_state": {"method": "r²SCAN+U", "program": "dft", "energy_above_hull_meV_per_atom": 34, "band_gap_eV": 2.7, "band_gap_with_spin_orbit_eV": 2.7, "magnetic_order": "antiferromagnetic"}, "notes_on_the_results": {"notes": ["Spin–orbit coupling doesn't change the gap in r²SCAN+U on this structure, and so is taken not to change HSE06's."]}, "run_times": {"this_property": ["HSE06 single point with band energies (48 atoms, 20 k-points, bands at 6 k-points, spin-polarised): 2.0 min on 32 vCPUs (AMD EPYC)."]}}